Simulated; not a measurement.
{"step": "cyclo[C(CHCH3)CHCHCHCH]* → cyclo[C(CHCH2)CHCHCHCH]* + H*", "face": "IrAl(110)", "about": "Part of a network of reactions for the thermal atomic layer deposition of IrAl on itself. The slab was cut from the crystal at rev-vdW-DF2's lattice (a = 3.006 Å), and is 6.5 Å thick, with its lowest 50% of atoms held and Al and Ir outermost. In rev-vdW-DF2 it had the lowest surface energy, by only 1 to 3%, of 8 endings of 5 low-index faces that aren't polar, each in its smallest cell, at chemical potentials midway between those of the film's equilibria with its two neighbouring solids. In rev-vdW-DF2's tests of this slab with Cl, CO and an adatom, a finer k-mesh than the energies' moved an energy of adsorption by up to 0.04 eV (2.2%), a wider cell (where the site was the same) by 0.02 eV (1.0%), and more held layers by 0.08 eV (4.1%), where the percentages are of those energies' mean size.", "method": "Plane-wave PAW DFT in our DFT code. rev-vdW-DF2 made the structures and vibrations, from starts that learned potentials proposed, and r²SCAN+rVV10, optB88-vdW and RPBE are single points on those structures. optB88-vdW is close kin to rev-vdW-DF2, so their agreement shows little, and RPBE has no dispersion, so it binds large fragments too weakly. A star marks what is adsorbed. Each fragment is alone in its cell on a clean face, where a film that grows is crowded and rough. Energies are electronic, with no zero-point energy unless they say so. The slab is Al32Ir32, with its lowest 32 atoms held, in a cell of 1.02 nm² by 25 Å, with a dipole correction. Its k-mesh is 2×2 shifted for structures and 3×3 for energies, which are extrapolated from a Gaussian smearing of 0.2 eV. Each energy had a search for lower electronic states. rev-vdW-DF2's also tested for a magnet, and the other methods have spin only where it found one. Wavenumbers are with the slab held still, so by the reduced mass the stretch of a bond to one of its atoms is too low, by up to about half where that atom is much the lighter. Reactants and products are each at their lowest found, and apart, from runs that aren't among those timed here. Free molecules and solids were relaxed in rev-vdW-DF2 too, in cells and meshes of their own, and each method has one cutoff for them and the slab. Atoms count as bonded within 1.22 times the sum of their covalent radii plus 0.1 Å, and hollows of different stacking aren't told apart.", "search": "The learned potential PET-MAD began 18 scans and 40 guesses with the bonds half made, and refined the lowest, which it also tried at 24 other places. Another learned potential climbed from 32 copies of the lowest tops. DFT tried 3 of the lowest paths, and a lower one may exist. Moves between sites and conformers are taken to be faster than the step. One calculator jumped between all these structures, which is the likely cause of any warning on its trajectory's energy.", "known_errors": ["Against 15 barriers of small molecules on Ru, Rh, Ir and NiAl, derived from measurements (three are those of functionals that match molecular beams, one of them RPBE), the mean absolute error was 0.41 eV (46% of the mean size) in rev-vdW-DF2, 0.50 (55%) in r²SCAN+rVV10, 0.35 (39%) in optB88-vdW and 0.16 (18%) in RPBE. On average rev-vdW-DF2 put the 7 from the gas 0.56 eV (77%) too low, the 5 splittings on the surface 0.29 eV (31%) too low and the 3 recombinations 0.28 eV (22%) too high. In rev-vdW-DF2, 29 differences between them of over 0.2 eV (0.87 on average) were 58% off, and 86% had the right sign. So rev-vdW-DF2 missed our pass mark (0.2 eV and 25%, with differences under 50% off and 85% right in sign). RPBE met it. Trends between faces are barely tested. No measured case had a halogen, a precursor or a large ligand, or was on Mo or a silicide.", "A random 162 steps were searched again on PET-MAD alone, about three times as hard and from another seed. In rev-vdW-DF2 its top was over 0.1 eV lower (about 14% of a typical barrier) in 24, and that much higher in 11. Only 10 of the lower ones were converged saddles that lead to the products, and those were at most 0.5 eV lower.", "As a test of the program alone, VASP made r²SCAN+rVV10 single points on the same structures for 1099 steps of smaller fragments without spin. Its barriers differed from our DFT code's by a mean 0.004 eV (0.6% of their mean size), and by at most 0.03."], "outcome": "The top is a saddle that was converged on DFT's forces, with a negative curvature along its mode. DFT relaxations from its two sides gave the structures before and after it. Those could stop at 0.05 eV/Å, so either may be a shelf and no true minimum.", "top_above_the_reactants_eV": {"rev-vdW-DF2": 0.58, "r²SCAN+rVV10": 0.47, "optB88-vdW": 0.71, "RPBE": 0.81, "range": "0.34 eV, 53% of their mean size (0.24 eV without RPBE)"}, "top_above_the_free_molecule_eV": {"rev-vdW-DF2": -1.84, "r²SCAN+rVV10": -2.34, "optB88-vdW": -1.51, "RPBE": -0.06, "range": "2.28 eV, 159% of their mean size (0.83 eV without RPBE)", "signs": "agree"}, "reaction_energy_eV": {"rev-vdW-DF2": -0.41, "r²SCAN+rVV10": -0.53, "optB88-vdW": -0.31, "RPBE": -0.15, "range": "0.38 eV, 109% of their mean size (0.22 eV without RPBE)", "signs": "agree"}, "rates": {"about": "By transition-state theory, at kT/h over the highest in free energy of the top and the two sides, with no tunnelling, diffusion or count of equivalent paths. Where two fragments meet, a constant is per site, and is to be multiplied by both coverages. The adsorbate's atoms vibrate harmonically on a rigid slab, with imaginary modes and those under 50 cm⁻¹ raised to that, which understates the entropy of what is loosely bound.", "°C": [200, 300, 400], "forward": {"rev-vdW-DF2_zero_point_change_to_the_top_eV": -0.12, "rev-vdW-DF2_prefactor_over_the_top_at_300_°C_per_s": "8.6e+11", "log10_rate_constant_per_s": {"rev-vdW-DF2": [7.1, 7.9, 8.6], "r²SCAN+rVV10": [8.2, 8.9, 9.4], "optB88-vdW": [5.7, 6.8, 7.6], "RPBE": [4.6, 5.9, 6.8], "range": [3.6, 3.0, 2.6], "range_without_RPBE": [2.5, 2.1, 1.8]}}, "backward": {"rev-vdW-DF2_zero_point_change_to_the_top_eV": -0.01, "rev-vdW-DF2_prefactor_over_the_top_at_300_°C_per_s": "3.8e+12", "log10_rate_constant_per_s": {"rev-vdW-DF2": [2.1, 3.9, 5.2], "r²SCAN+rVV10": [2.0, 3.9, 5.2], "optB88-vdW": [1.8, 3.7, 5.0], "RPBE": [2.4, 4.2, 5.5], "range": [0.6, 0.5, 0.5], "range_without_RPBE": [0.3, 0.2, 0.2]}}, "from_the_gas": {"about": "Of an ideal gas that is trapped at every collision, and then either leaves or takes this step, on 15 sites a nm².", "collisions_per_site_and_s_at_10_Pa": [8400.0, 7600.0, 7100.0], "log10_chance_per_collision": {"rev-vdW-DF2": [0.0, 0.0, 0.0], "r²SCAN+rVV10": [0.0, 0.0, 0.0], "optB88-vdW": [0.0, 0.0, 0.0], "RPBE": [-5.6, -5.8, -5.9], "range": [5.6, 5.8, 5.9], "range_without_RPBE": [0.0, 0.0, 0.0]}}}, "in_rev-vdW-DF2": {"apart": {"cyclo[C(CHCH3)CHCHCHCH]*": "C to 1 Al; C to 1 Ir (×4)", "cyclo[C(CHCH2)CHCHCHCH]*": "C to 1 Ir (×5); C to 1 Al (×2)", "H*": "H to 1 Ir"}, "along_the_path": {"before": {"eV_against_the_top_on_the_structures_mesh": -0.63, "parting_C1–H3_Å": 1.1, "bonded": "C to 1 Al; C to 1 Ir (×4)"}, "top": {"eV_against_the_top_on_the_structures_mesh": 0.0, "parting_C1–H3_Å": 1.47, "bonded": "C to 1 Ir (×5); H to 1 Ir; C to 1 Al (×2)"}, "after": {"eV_against_the_top_on_the_structures_mesh": -0.49, "parting_C1–H3_Å": 2.31, "bonded": "C to 1 Ir (×5); H to 1 Ir; C to 1 Al (×2)"}}, "at_the_top": {"bonds_to_the_slab_Å": {"C1–Ir(s)": [2.42], "H3–Ir(s)": [1.66], "C5–Al(s)": [2.54], "C7–Al(s)": [2.4], "C8–Ir(s)": [2.21], "C10–Ir(s)": [2.23], "C12–Ir(s)": [2.23], "C14–Ir(s)": [2.25]}, "own_bonds_Å": {"C1–C5": 1.47, "C5–C7": 1.37, "C7–C8": 1.48, "C8–C10": 1.45, "C10–C12": 1.51, "C7–C14": 1.49, "C12–C14": 1.45}, "bader_charge_e": -0.58, "bader_charges_e": {"C1": -0.09, "C5": -0.1, "C7": -0.16, "C8": -0.12, "C10": -0.16, "C12": -0.15, "C14": -0.12}, "work_function_eV": {"clean": 5.22, "with_it": 4.05}, "d_band_centre_of_the_bonded_atoms_when_clean_eV": -1.69, "largest_move_of_a_slab_atom_Å": 0.18, "wavenumbers_cm-1": "806i 116 131 162 220 245 321 353 386 404 461 520 588 629 639 745 805 811 837 847 854 895 926 946 999 1038 1040 1076 1130 1178 1235 1258 1269 1329 1351 1426 1550 1978 2934 3036 3060 3062 3069 3075 3083", "structure_Å": "C1 0.00 0.00 2.26; H2 -0.69 0.43 3.00; H3 -0.91 0.77 1.40; H4 0.98 0.46 2.41; C5 -0.04 -1.47 2.29; H6 -1.02 -1.94 2.41; C7 1.06 -2.29 2.17; C8 2.46 -1.84 1.99; H9 2.82 -0.92 2.46; C10 3.30 -3.02 1.91; H11 4.29 -3.06 2.38; C12 2.41 -4.23 1.93; H13 2.75 -5.15 2.41; C14 1.04 -3.77 2.03; H15 0.26 -4.36 2.50; Ir(s) -0.31 0.42 -0.11; Al(s) 0.46 -2.04 -0.14; Ir(s) 3.14 -2.06 -0.10; Ir(s) 1.46 -4.44 -0.07"}}, "notes": ["No barrier was sought between the gas and its adsorbed state."], "run_times": ["a search for a fragment's poses with the learned potential PET-MAD (79 atoms): 446 s on 16 vCPUs (AMD EPYC).", "a search for a step's saddles with the learned potential PET-MAD (79 atoms): 719 s on 16 vCPUs (AMD EPYC).", "rev-vdW-DF2 search for a saddle and its ends in our DFT code, with the learned potential PET-MAD choosing the steps, 2 runs (79 atoms): 300 to 422 s each on 16 vCPUs (AMD EPYC).", "rev-vdW-DF2 relaxation of a slab in our DFT code (64 atoms): 18 s on 16 vCPUs (AMD EPYC).", "rev-vdW-DF2 single point on a slab in our DFT code, with a search for lower electronic states, 3 runs (64 to 79 atoms): 13 to 499 s each on 16 vCPUs (AMD EPYC, Intel Xeon).", "r²SCAN+rVV10 single point on a slab in our DFT code, with a search for lower electronic states, 2 runs (64 to 79 atoms): 79 to 94 s each on 16 vCPUs (AMD EPYC).", "optB88-vdW single point on a slab in our DFT code, with a search for lower electronic states, 2 runs (64 to 79 atoms): 30 to 55 s each on 16 vCPUs (AMD EPYC).", "RPBE single point on a slab in our DFT code, with a search for lower electronic states, 2 runs (64 to 79 atoms): 19 to 25 s each on 16 vCPUs (AMD EPYC).", "searches for saddles and their ends with a learned potential, and not DFT (79 atoms): 18 s on one shared H100.", "rev-vdW-DF2 force constants of an adsorbate by finite differences in our DFT code, 3 runs (79 atoms): 347 to 710 s each on 16 vCPUs (AMD EPYC, Intel Xeon)."]}